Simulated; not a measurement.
{"formula": "NaTl3V2Cl9", "space_group": "C2/m", "property": "relaxed structure and formation energy", "method": {"name": "r²SCAN+U+rVV10 (U = 1 eV on V)", "program": "our DFT code", "known_error": "On oxides and halides with a U in our tests, it missed measured formation enthalpies by 0.03 eV per atom and volumes by 2% on average. Its competing phases and elements may have used any of our builds. Put on one zero, their energies agreed within 0.13 meV per atom in nine of ten, but about one magnetic run in fifty ended in another state."}, "notes": ["A learned potential took the relaxation's first steps, and DFT finished it. No distortion of lower symmetry was looked for, except any that an order of spins or orbitals brings, so the crystal may be unstable against one.", "The values with spin–orbit coupling rest on a further run, with no atom moved and the spins started along c. All the others leave it out. In our tests on six compounds, our DFT code and VASP differed by 0.01 eV per atom on average in the coupling's effect on the formation energy.", "The hull is built from a list of measured and predicted phases of these elements, in the same method. Most of those were relaxed by a learned potential and then loosely by DFT, which in a few left the potential's cell as it was.", "The energies of the metals with a U, and of O₂, F₂ and Cl₂, each have a shift that is fitted to measured formation enthalpies.", "The states at the Fermi level are averaged over about 0.1 eV.", "A label such as Tl1 counts that element's sites, in the structure's order.", "The formation energy is relative to bcc Na, hcp Tl, V's fitted energy and Cl₂'s fitted energy.", "Our list of phases has no other structure of this formula, so none was compared.", "r²SCAN+U+rVV10 can choose the wrong magnetic order, or give one to a crystal that really has none.", "With a U, an order of the d orbitals can distort a crystal far more than it really does."], "caution": "Some of these results are doubtful; see the notes after them.", "values": {"formation_energy_eV_per_atom": -1.464, "energy_above_hull_meV_per_atom": 27, "band_gap_eV": 0.0, "states_at_fermi_level_per_eV_per_atom": 0.23, "unenhanced_sommerfeld_coefficient_mJ_per_K2_per_mol_of_atoms": 0.53, "density_g_per_cm3": 4.74, "volume_Å3_per_atom": 24.66, "magnetic_order": "antiferromagnetic", "kind_of_order_is_decided_in_this_method": true, "net_moment_μB_per_formula_unit": 0.0, "formation_energy_with_spin_orbit_eV_per_atom": -1.425, "band_gap_with_spin_orbit_eV": 0.0, "states_at_fermi_level_with_spin_orbit_per_eV_per_atom": 0.23, "dimensions_of_bonding": 3, "is_polar": false, "nearest_neighbours_Å": {"V–Cl": 2.37, "Na–Cl": 2.62, "Tl–Cl": 3.42}, "neighbours": {"Na": "6 Cl (4 at 2.62 and 2 at 2.63 Å) [NaCl₆ octahedron]", "Tl1": "12 Cl (2 at 3.45, 6 at 3.50 and 4 at 3.52 Å) [TlCl₁₂ cuboctahedron]", "Tl2": "12 Cl at 3.42 to 3.68 Å [TlCl₁₂ cuboctahedron]", "V": "6 Cl at 2.37 to 2.49 Å [VCl₆ octahedron]", "Cl1 and Cl2": "2 V at 2.45 to 2.49 Å (180° apart) and 4 Tl at 3.50 to 3.68 Å", "Cl3 and Cl4": "1 V at 2.37 to 2.40 Å, 1 Na at 2.62 to 2.63 Å and 4 Tl at 3.42 to 3.55 Å"}, "lowest_mixture_of_other_formulas": [{"formula": "NaTl2VCl6", "space_group": "R-3", "share_of_atoms": 0.667, "formation_energy_eV_per_atom": -1.508, "structure_is_from": "Alexandria"}, {"formula": "TlVCl3", "space_group": "P6_3/mmc", "share_of_atoms": 0.333, "formation_energy_eV_per_atom": -1.456, "structure_is_from": "the Materials Project"}], "energy_above_that_mixture_meV_per_atom": 27}, "structure": {"cell": {"a": 12.22, "b": 6.997, "c": 8.653, "beta": 90.54}, "sites": [["Na", "2a", 0, 0, 0], ["Tl", "2c", 0, 0, 0.5], ["Tl", "4i", 0.3332, 0, 0.1456], ["V", "4i", 0.3325, 0, 0.6618], ["Cl", "2d", 0, 0.5, 0.5], ["Cl", "4f", 0.25, 0.25, 0.5], ["Cl", "4i", 0.1719, 0, 0.8189], ["Cl", "8j", 0.0881, 0.2608, 0.1796]], "relaxed_in": "r²SCAN+U+rVV10 (U = 1 eV on V)", "before_relaxation": {"source": "a calculated one from the Alexandria database", "space_group": "P-3m1", "cell": {"a": 7.136, "c": 8.805}, "sites": [["Na", "1a", 0, 0, 0], ["Tl", "1b", 0, 0, 0.5], ["Tl", "2d", "1/3", "2/3", 0.1454], ["V", "2d", "1/3", "2/3", 0.6599], ["Cl", "3f", 0.5, 0, 0.5], ["Cl", "6i", 0.1759, 0.8241, 0.8161]]}}, "notes_on_the_results": {"notes": ["The crystal's relaxation began in space group P-3m1 with 15 atoms in the primitive cell, and didn't keep that symmetry.", "Through its 6 Cl, Na shares faces with 8 Tl, and corners with 6 V. Through its 12 Cl, Tl1 shares faces with 2 Na, 6 Tl and 6 V, and corners with 12 Tl. Through its 12 Cl, Tl2 shares faces with 3 Na, 6 Tl and 5 V, and corners with 12 Tl. Through its 6 Cl, V shares faces with 8 Tl, and corners with 3 Na and 3 V (V–Cl–V 180°).", "Occupations of the d shells' natural orbitals, out of 1 for each spin, with U = 1 eV on V: V, majority 0.99 × 2, 0.58, 0.23, 0.20 and minority 0.18, 0.17, 0.06, 0.05 × 2.", "The electrons with a U may settle in several states, and this is the lowest that a search found in this cell. The orbitals with a U have less symmetry than the starting structure, and the atoms were free to follow.", "Any gap is under 0.05 eV. Its Fermi level lies about 0.2 eV below a gap of about 1.7 eV, with 2 holes between them for every 30 atoms.", "With spin–orbit coupling it has no gap, as the last band that the electrons could fill and the next touch. Without it there is none, as they touch.", "The crystal comes out as a metal with its U, which suits insulators: a U favours moments, and an order of charges or orbitals that would open a gap can be missed."]}, "run_times": {"relaxation_and_ground_state": ["The learned potential PET-OMat, first guess at the structure, which DFT may not use (15 atoms): 7 s on 4 vCPUs (Intel Xeon).", "Our DFT code, r²SCAN+U+rVV10 single point (15 atoms, 36 k-points, spin-polarised): 1.9 min on 4 vCPUs (Intel Xeon).", "Our DFT code, r²SCAN+U+rVV10 search for the lowest filling of the orbitals, 2 runs (15 atoms, 9 k-points, spin-polarised, light settings): 3.2 to 5.0 min each on 4 vCPUs (Intel Xeon).", "Our DFT code, r²SCAN+U+rVV10 search for the lowest filling of the orbitals (30 atoms, 4 k-points, spin-polarised, light settings): 2.6 min on 16 vCPUs (Intel Xeon).", "Our DFT code, r²SCAN+U+rVV10 single point, 4 runs (15 atoms): from 26 s to 95 s (both of those: 36 k-points, spin-polarised) on 4 vCPUs (Intel Xeon), summing to 3.3 min.", "Our DFT code, r²SCAN+U+rVV10 single point, 21 runs (spin-polarised): from 6 s (15 atoms, 48 k-points, light settings) to 84 s (60 atoms, 12 k-points, light settings) on 16 vCPUs (Intel Xeon), summing to 8.3 min.", "Our DFT code, r²SCAN+U+rVV10 relaxation, 12 runs (spin-polarised): from 24 s (15 atoms, 108 k-points, 2 steps) to 4.9 min (30 atoms, 64 k-points, 7 steps) on 16 vCPUs (Intel Xeon), summing to 24 min.", "Our DFT code, r²SCAN+U+rVV10 single point with band energies (30 atoms, 144 k-points, bands at 218 k-points, spin-polarised): 4.7 min on 16 vCPUs (Intel Xeon).", "Our DFT code, r²SCAN+U+rVV10 single point with density of states (30 atoms, 32 k-points, 256-point k-mesh for the density of states, spin-polarised): 2.5 min on 16 vCPUs (Intel Xeon).", "Our DFT code, r²SCAN+U+rVV10+SOC single point with density of states (30 atoms, 32 k-points, 256-point k-mesh for the density of states): 51 min on 16 vCPUs (Intel Xeon).", "Our DFT code, r²SCAN+U+rVV10+SOC single point with band energies (30 atoms, 32 k-points, bands at 12 k-points): 2.7 min on 16 vCPUs (Intel Xeon).", "Together these used 26 vCPU-hours."]}}